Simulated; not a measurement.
{"step": "Ru(cymene)(chd)* → Ru(cyclo[CH2CHCHCHCHCH])(cymene)* + H*", "covered_by": "H*, 8 in the cell, or 5.0 a nm²", "abbreviations": {"cymene": "p-cymene, C10H14", "chd": "1,3-cyclohexadiene, C6H8"}, "face": "Ru(0001)", "about": "Part of a network of reactions for the thermal atomic layer deposition of Ru on itself. The slab was cut from the crystal at rev-vdW-DF2's lattice (a = 2.711, c = 4.276 Å), and is 6.4 Å thick, with its lowest 50% of atoms held. In rev-vdW-DF2's tests of this slab with Cl, CO and an adatom, a finer k-mesh than the energies' moved an energy of adsorption by up to 0.01 eV (0.5%), a wider cell (where the site was the same) by 0.01 eV (0.6%), and more held layers by 0.07 eV (3.3%), where the percentages are of those energies' mean size.", "method": "Plane-wave PAW DFT in our DFT code. rev-vdW-DF2 made the structures and vibrations, from starts that learned potentials proposed, and r²SCAN+rVV10, optB88-vdW and RPBE are single points on those structures. optB88-vdW is close kin to rev-vdW-DF2, so their agreement shows little. RPBE has no dispersion, so it binds large fragments too weakly, to the slab and to each other. A star marks what is adsorbed. Energies are electronic, with no zero-point energy unless they say so. PET-MAD ran with D3 dispersion. The slab is Ru100, with its lowest 50 atoms held, in a cell of 1.59 nm² by 27.5 Å, with a dipole correction. Its k-mesh is 2×2 shifted for structures and 3×3 shifted for energies, which are extrapolated from a Gaussian smearing of 0.2 eV. Each energy had a search for lower electronic states. rev-vdW-DF2's also tested for a magnet, and the other methods have spin only where it found one. In a bond or a structure the slab's atoms are marked (s) and the layer's (l), and z is from the slab's highest atom under the layer alone. Atoms count as bonded within 1.22 times the sum of their covalent radii plus 0.1 Å, and hollows of different stacking aren't told apart. Wavenumbers are with the slab held still, so by the reduced mass the stretch of a bond to one of its atoms is too low, by up to about half where that atom is much the lighter. The layer is held still too, so the stretch of a heavy atom's bond to one of its light atoms can be several times too low. The layer's copies are spectators, and whatever the equation names is added to them. Every structure has that same count, which stay whole on the slab but are arranged anew, and its energy is taken against the layer alone, as its own search arranged it, which needn't be the lowest way. What is added can squeeze the spectators into the rest of a small cell, which can cost more than on a wide face at this coverage. Only a metal atom that is added, bare or in a complex, may bond to spectators, and not if one of its ligands is their like. Any other bond to one counts as another species, and so as another step. Whether such a layer would form, or last at a process's temperature, isn't tested here. Each reactant and product is at its lowest found, in a cell of its own with the whole layer. But Ru(cymene)(chd)* was sought by landing the free molecule, so a lower form may lie behind a barrier. A path may pass through such a form, and the values still count from the given one.", "the_layer_alone_in_rev-vdW-DF2": {"copies_by_their_bonds": {"H to 3 Ru": 8}}, "search": "The learned potential PET-MAD began 18 scans and 40 guesses with the bonds half made, tried tops in 112 further arrangements of the spectators, and refined the lowest. DFT tried 3 of its lowest paths, and a lower one may exist. Moves between sites, of the spectators too, are taken to be faster than the step.", "known_errors": ["Against 15 barriers of small molecules on Ru, Rh, Ir and NiAl, derived from measurements (three are those of functionals that match molecular beams, one of them RPBE), the mean absolute error was 0.41 eV (46% of the mean size) in rev-vdW-DF2, 0.50 (55%) in r²SCAN+rVV10, 0.35 (39%) in optB88-vdW and 0.16 (18%) in RPBE. On average rev-vdW-DF2 put the 7 from the gas 0.56 eV (77%) too low, the 5 splittings on the surface 0.29 eV (31%) too low and the 3 recombinations 0.28 eV (22%) too high. In rev-vdW-DF2, 29 differences between them of over 0.2 eV (0.87 on average) were 58% off, and 86% had the right sign. So rev-vdW-DF2 missed our pass mark (0.2 eV and 25%, with differences under 50% off and 85% right in sign). RPBE met it. Trends between faces are barely tested. No measured case had a halogen, a precursor or a large ligand, or was on Mo or a silicide.", "In all 26 whole reactions that were checked against tabulated enthalpies (of metal halides, carbonyls and RuO₄), all four methods put the way from the gaseous precursor to the film too far uphill, by a mean 1.6 to 1.9 eV a molecule (47% to 57% of the mean size). Their spread doesn't show this error, and how it's shared among the steps is unknown.", "That check is of clean faces. Among spectators only two values were checked, water's binding among O on Ru and CO's barrier to burning among O on Rh (with 0.44 of a layer, against the measured 0.5), and the mean absolute error was 0.18 eV (20% of the mean size) in rev-vdW-DF2, 0.33 (37%) in r²SCAN+rVV10, 0.18 (21%) in optB88-vdW and 0.27 (30%) in RPBE. These are too few for a pass.", "A lower arrangement may exist. A fragment that is no step's reactant has seldom had such a start.", "Of 161 random states and tops on covered faces, a search twice as long from another seed found one lower by over 0.1 eV for 29 (18%), by 1.12 eV at most, and only a higher one for 25. It found one for 1 of the 2 that had none.", "In 14 random cases with no spin in the narrower cells, VASP's r²SCAN+rVV10 gave the saddles' heights over their two ends within 0.008 eV of this program's on average (1.0% of their mean size), and 0.04 eV at worst."], "outcome": "The top is a saddle that was converged on DFT's forces, with a negative curvature along its mode. DFT relaxations from its two sides gave the structures before and after it. Those could stop at 0.05 eV/Å, so either may be a shelf and no true minimum.", "top_above_the_reactants_eV": {"covered": {"rev-vdW-DF2": 0.81, "r²SCAN+rVV10": 0.94, "optB88-vdW": 0.76, "RPBE": 0.13, "range": "0.81 eV, 123% of their mean size (0.18 eV without RPBE)"}, "clean": {"rev-vdW-DF2": 0.79, "r²SCAN+rVV10": 0.9, "optB88-vdW": 0.75, "RPBE": 0.16}}, "top_above_the_free_molecule_eV": {"covered": {"rev-vdW-DF2": -0.91, "r²SCAN+rVV10": -1.27, "optB88-vdW": -0.91, "RPBE": 1.3, "range": "2.57 eV, 234% of their mean size (0.36 eV without RPBE)", "signs": "differ, but only by RPBE's"}, "clean": {"rev-vdW-DF2": -1.05, "r²SCAN+rVV10": -1.44, "optB88-vdW": -1.01, "RPBE": 1.2}}, "rise_of_the_top_from_the_clean_face_eV": {"rev-vdW-DF2": 0.14, "r²SCAN+rVV10": 0.18, "optB88-vdW": 0.11, "RPBE": 0.1, "range": "0.08 eV, 60% of their mean size (0.07 eV without RPBE)", "signs": "agree"}, "rates": {"about": "By transition-state theory, at kT/h over the highest in free energy of the top and the two sides, with no tunnelling, diffusion or count of equivalent paths. Where two fragments meet, a constant is per site, and is to be multiplied by both coverages. The adsorbate's atoms vibrate harmonically on a rigid slab, with imaginary modes and those under 50 cm⁻¹ raised to that, which understates the entropy of what is loosely bound. They leave out the layer's own vibrations and the entropy of its arrangements. The products apart have no energy here, so no rise to them is counted.", "°C": [200, 300, 400], "forward": {"rev-vdW-DF2_zero_point_change_to_the_top_eV": -0.11, "rev-vdW-DF2_prefactor_over_the_top_at_300_°C_per_s": "2.0e+13", "log10_rate_constant_per_s": {"rev-vdW-DF2": [5.7, 7.1, 8.1], "r²SCAN+rVV10": [4.4, 6.0, 7.1], "optB88-vdW": [6.2, 7.5, 8.4], "RPBE": [13.0, 13.1, 13.1], "range": [8.6, 7.1, 6.0], "range_without_RPBE": [1.8, 1.5, 1.3]}}, "from_the_gas": {"about": "Of an ideal gas that is trapped at every collision, and then either leaves or takes this step, on 15 sites a nm². It assumes a free way to where the path begins, which may be a ready hole in the layer, so the real chance may be orders of magnitude lower.", "collisions_per_site_and_s_at_10_Pa": [4500.0, 4100.0, 3800.0], "log10_chance_per_collision_if_the_way_in_is_free": {"rev-vdW-DF2": [0.0, 0.0, 0.0], "r²SCAN+rVV10": [0.0, 0.0, 0.0], "optB88-vdW": [0.0, 0.0, 0.0], "RPBE": [-17.8, -15.6, -13.9], "range": [17.8, 15.6, 13.9], "range_without_RPBE": [0.0, 0.0, 0.0]}}}, "in_rev-vdW-DF2": {"apart": {"Ru(cymene)(chd)*": "C to 1 Ru (×3); H to 1 Ru", "H*": "H to 3 Ru"}, "along_the_path": {"before": {"eV_against_the_top_on_the_structures_mesh": -0.48, "parting_C35–H36_Å": 1.14, "bonded": "C to 1 Ru; H to 1 Ru"}, "top": {"eV_against_the_top_on_the_structures_mesh": 0.0, "parting_C35–H36_Å": 1.54, "bonded": "C to 1 Ru (×2); H to 1 Ru (×2)"}, "after": {"eV_against_the_top_on_the_structures_mesh": -0.51, "parting_C35–H36_Å": 2.45, "bonded": "C to 1 Ru (×3); H to 3 Ru; H to 1 Ru"}}, "at_the_top": {"bonds_to_the_slab_Å": {"C26–Ru(s)": [2.31], "C35–Ru(s)": [2.36], "H36–Ru(s)": [1.71], "H39–Ru(s)": [1.99]}, "own_bonds_Å": {"Ru1–C6": 2.24, "C2–C6": 1.5, "Ru1–C7": 2.19, "C6–C7": 1.43, "Ru1–C9": 2.24, "C7–C9": 1.42, "Ru1–C11": 2.25, "C9–C11": 1.42, "C11–C12": 1.51, "C12–C14": 1.54, "C12–C18": 1.53, "Ru1–C22": 2.21, "C11–C22": 1.43, "Ru1–C24": 2.24, "C6–C24": 1.42, "C22–C24": 1.42, "Ru1–C26": 2.13, "Ru1–C28": 2.15, "C26–C28": 1.44, "Ru1–C30": 2.21, "C28–C30": 1.43, "C30–C32": 1.52, "C32–C35": 1.54, "Ru1–C38": 2.21, "C26–C38": 1.46, "C35–C38": 1.48}, "bader_charge_e": 0.04, "bader_charges_e": {"Ru1": 0.64, "C2": 0.04, "C6": -0.06, "C7": -0.1, "C9": -0.08, "C11": -0.05, "C12": 0.07, "C14": 0.02, "C18": 0.02, "C22": -0.1, "C24": -0.08, "C26": -0.24, "C28": -0.09, "C30": -0.1, "C32": 0.06, "C35": -0.09, "C38": -0.17}, "work_function_eV": {"the_layer_alone": 5.3, "with_it": 3.8}, "wavenumbers_cm-1": "899i 21 32 37 41 59 72 74 95 107 147 152 164 179 194 209 239 255 276 287 301 323 330 348 356 379 411 423 432 455 492 497 517 552 576 600 627 650 678 785 790 800 823 833 848 865 871 877 905 907 916 923 940 944 952 967 987 1020 1038 1041 1042 1058 1072 1074 1105 1115 1124 1141 1184 1190 1201 1218 1241 1262 1281 1300 1306 1324 1345 1356 1358 1367 1369 1371 1404 1428 1429 1430 1435 1437 1446 1453 1461 1470 1511 1711 2547 2567 2843 2883 2926 2931 2935 2947 2966 2989 2994 2997 3005 3009 3028 3032 3058 3073 3074 3076 3104", "to_the_nearest_spectators_Å": ["H13–H(l) 2.45", "H34–H(l) 2.49", "H21–H(l) 2.50"], "structure_Å": "Ru1 0.00 0.00 4.17; C2 2.04 1.02 6.70; H3 2.85 1.40 6.07; H4 2.02 1.63 7.62; H5 2.27 -0.01 6.99; C6 0.72 1.10 5.99; C7 -0.36 0.22 6.32; H8 -0.19 -0.55 7.08; C9 -1.63 0.30 5.68; H10 -2.41 -0.40 5.97; C11 -1.84 1.22 4.62; C12 -3.14 1.31 3.84; H13 -2.85 1.36 2.77; C14 -3.88 2.61 4.16; H15 -4.76 2.72 3.51; H16 -3.23 3.49 4.00; H17 -4.21 2.62 5.21; C18 -4.05 0.10 4.01; H19 -3.53 -0.85 3.77; H20 -4.45 0.03 5.04; H21 -4.91 0.18 3.33; C22 -0.75 2.08 4.26; H23 -0.87 2.75 3.40; C24 0.49 2.04 4.95; H25 1.30 2.69 4.62; C26 -0.19 -0.92 2.26; H27 -1.18 -0.56 1.84; C28 -0.17 -1.94 3.27; H29 -1.04 -2.57 3.44; C30 1.02 -1.96 4.06; H31 1.00 -2.60 4.94; C32 2.38 -1.81 3.41; H33 3.13 -1.55 4.17; H34 2.70 -2.78 2.98; C35 2.35 -0.70 2.35; H36 3.23 -1.49 1.35; H37 3.11 0.08 2.52; C38 1.01 -0.09 2.21; H39 0.95 1.01 1.94; Ru(s) -0.51 -1.12 -0.02; Ru(s) 2.25 -1.09 0.02; Ru(s) 0.88 1.23 -0.03; H(l) -1.85 2.77 1.04; H(l) 2.19 -4.25 1.05; H(l) -5.91 0.44 1.05"}}, "notes": ["In RPBE the reactant lies above the free molecule at this structure, so barriers and rates from that state mean little there."], "doubts": ["The barrier to getting through the layer from the gas has no estimate here, and may be what limits this step."], "run_times": ["a search for a fragment's layers with the learned potential PET-MAD (138 atoms): 2,236 s on 16 vCPUs (AMD EPYC).", "anneals by molecular dynamics, and relaxations with a learned potential, and not DFT (108 atoms): 97 s on one shared H100.", "relaxations with a learned potential, and not DFT (108 atoms): 1 s on one shared H100.", "rev-vdW-DF2 relaxation of a slab in our DFT code, 5 runs (108 atoms): 61 to 118 s each on 16 vCPUs (AMD EPYC, Intel Xeon).", "rev-vdW-DF2 single point on a slab in our DFT code, with a search for lower electronic states, 4 runs (108 to 147 atoms): 52 to 4,674 s each on 16 vCPUs (AMD EPYC, Intel Xeon).", "a search for a fragment's poses with the learned potential PET-MAD (139 atoms): 688 s on 16 vCPUs (AMD EPYC).", "a search for a step's saddles with the learned potential PET-MAD, 2 runs (139 to 147 atoms): 2,861 to 3,884 s each on 16 vCPUs (AMD EPYC).", "a search for a fragment's poses among spectators with the learned potential PET-MAD (147 atoms): 627 s on 16 vCPUs (Intel Xeon).", "rev-vdW-DF2 search for a saddle and its ends in our DFT code, with the learned potential PET-MAD choosing the steps (147 atoms): 4,402 s on 16 vCPUs (AMD EPYC).", "r²SCAN+rVV10 single point on a slab in our DFT code, with a search for lower electronic states, 2 runs (108 to 147 atoms): 416 to 418 s each on 16 vCPUs (AMD EPYC).", "optB88-vdW single point on a slab in our DFT code, with a search for lower electronic states, 2 runs (108 to 147 atoms): 87 to 137 s each on 16 vCPUs (AMD EPYC).", "RPBE single point on a slab in our DFT code, with a search for lower electronic states, 2 runs (108 to 147 atoms): 66 to 168 s each on 16 vCPUs (AMD EPYC, Intel Xeon).", "rev-vdW-DF2 force constants of an adsorbate by finite differences in our DFT code, 7 runs (147 atoms): 1,516 to 3,705 s each on 16 vCPUs (AMD EPYC, Intel Xeon)."]}